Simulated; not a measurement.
{"formula": "NiAu5Ga4", "space_group": "C2/m", "property": "plasma frequency and Fermi velocity", "method": {"name": "r²SCAN", "program": "The DFT code and BoltzTraP2 26.3.1", "known_error": "In our tests on 28 metals, its plasma frequencies missed the measured ones by 13% in the median and were mostly too high, most of all in the magnets Fe and FeSn, at 1.7 and 2.6 times the measured."}, "notes": ["BoltzTraP2 interpolated the bands from 2482 irreducible k-points. The sums over the Fermi surface are at 300 K, without spin–orbit coupling. The plasma frequency is Drude's, unscreened. All electrons are taken to have one mean free path λ, which isn't calculated. Correlations that make electrons heavier are left out."], "structure": {"cell": {"a": 18.398, "b": 3.538, "c": 5.45, "beta": 100.67}, "sites": [["Ni", "2a", 0, 0, 0], ["Au", "2c", 0, 0, 0.5], ["Au", "4i", 0.2924, 0, 0.8749], ["Au", "4i", 0.3221, 0, 0.3946], ["Ga", "4i", 0.1177, 0, 0.2764], ["Ga", "4i", 0.4313, 0, 0.155]], "relaxed_in": "r²SCAN", "starting_structure": "a calculated one from the Alexandria database"}, "values": {"plasma_frequency_eV": 5.26, "rms_fermi_velocity_1e5_m_per_s": 7.29, "resistivity_times_mean_free_path_1e-16_ohm_m2": 14.0, "lowest_plasma_frequency_eV": 4.76, "highest_plasma_frequency_eV": 5.88, "resistivity_times_mean_free_path_along_best_axis_1e-16_ohm_m2": 11.8, "resistivity_times_mean_free_path_along_worst_axis_1e-16_ohm_m2": 17.8}, "ground_state": {"method": "r²SCAN", "program": "dft", "energy_above_hull_meV_per_atom": 30, "magnetic_order": "none"}, "notes_on_the_results": {"notes": ["The plasma frequency is 5.88 eV along b, 5.07 at 33° from [101] and 4.76 at 25° from [10−1], with a root mean square of 5.26. On their own k-mesh, these sums have 0.35 states per eV and atom at the Fermi level.", "The resistivity times λ is 11.8 × 10⁻¹⁶ Ω m² along b, 13.7 normal to the ab plane and 17.8 along a, with a harmonic mean of 14.0."]}, "run_times": {"this_property": ["r²SCAN single point with band energies, 9 runs (10 atoms, 288 k-points): from 15 s (bands at 138 k-points) to 30 s (bands at 827 k-points) on 16 vCPUs (AMD EPYC), summing to 3.5 min.", "BoltzTraP2, band interpolation and Boltzmann transport, 4 runs (10 atoms, 6 bands): from 10 s (138 irreducible k-points) to 30 s (2,482 irreducible k-points) on 4 vCPUs (Intel Xeon), summing to 63 s.", "Together these used 61 vCPU-minutes."]}}